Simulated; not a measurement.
{"material": "amorphous Si₄₉Y₃₀Al₂₁ oxynitride with 18% N", "nominal_atomic_percent": {"Al": 8.07, "N": 11.08, "O": 50.47, "Si": 18.84, "Y": 11.53}, "how_its_cells_were_made": "The learned potential PET-MAD-S 1.6 cooled 6 melts of about 99 atoms (starting temperature 3600 to 4300 K) at 79 to 94 K/ps, with its pressure corrected to DFT's, to 45% of their starting temperature, and then to 300 K in a few ps. VASP, in r²SCAN+rVV10 without spin, then relaxed each glass's atoms and volume at 0 K. Springs kept the hot anions from pairing. So fast a quench leaves more disorder than a real glass has, and the composition may really crystallise or unmix.", "cell": "Number 4 of 6. One cell's values scatter about the glass's.", "atoms_in_the_cell": {"Al": 8, "N": 11, "O": 50, "Si": 19, "Y": 11}, "structure": {"method": "A learned potential's quench, last relaxed in r²SCAN+rVV10 by our DFT code.", "cubic_cell_side_angstrom": 10.838, "positions_angstrom": {"Al": [[7.69, 0.11, 4.21], [2.46, 0.91, 10.24], [3.41, 4.31, 6.6], [5.75, 8.78, 9.04], [4.85, 2.36, 8.6], [3.81, 9.22, 0.61], [9.55, 1.93, 4.04], [7.13, 9.73, 0.07]], "N": [[7.98, 4.95, 2.7], [1.94, 7.64, 3.14], [0.54, 8.25, 0.73], [6.1, 1.54, 7.53], [1.64, 8.37, 7.28], [3.57, 9.25, 5.11], [0.7, 4.06, 9.84], [0.01, 6.27, 8.22], [8.47, 0.31, 8.13], [3.95, 9.73, 2.35], [2.72, 2.94, 2.33]], "O": [[2.44, 1.63, 4.78], [10.48, 6.03, 3.23], [9.0, 0.47, 3.1], [1.77, 4.27, 7.31], [3.18, 7.58, 0.75], [1.19, 10.42, 5.77], [4.38, 7.82, 8.57], [6.68, 10.31, 1.68], [7.42, 8.33, 9.61], [7.09, 6.82, 7.03], [0.16, 3.39, 1.48], [1.38, 1.6, 9.03], [4.65, 5.77, 10.25], [6.05, 6.17, 4.79], [9.73, 5.45, 0.53], [7.23, 5.64, 0.03], [3.76, 2.65, 7.16], [4.82, 2.29, 4.08], [0.43, 1.55, 3.13], [5.41, 8.7, 0.08], [10.64, 1.26, 5.33], [3.12, 10.84, 7.23], [10.73, 10.11, 8.97], [9.75, 3.64, 4.24], [10.31, 8.66, 3.76], [2.41, 6.09, 9.16], [5.72, 3.5, 9.69], [4.36, 5.38, 7.55], [6.89, 4.13, 6.0], [9.87, 1.63, 10.1], [7.96, 3.41, 0.32], [5.94, 10.56, 4.13], [7.97, 1.68, 5.03], [6.06, 9.65, 7.38], [8.85, 10.25, 0.05], [1.41, 1.09, 0.8], [6.22, 10.62, 9.63], [5.03, 4.77, 1.99], [1.6, 10.3, 3.34], [1.57, 5.63, 1.07], [6.0, 8.16, 3.05], [0.59, 6.8, 5.44], [8.68, 5.84, 5.19], [10.36, 2.7, 7.74], [3.33, 4.18, 4.85], [9.68, 8.06, 7.04], [3.78, 2.04, 10.02], [8.01, 4.45, 8.62], [7.98, 9.63, 5.32], [2.91, 10.07, 10.23]], "Si": [[6.79, 0.14, 8.13], [4.02, 6.28, 8.85], [2.48, 9.53, 6.42], [0.05, 2.55, 9.27], [3.29, 2.85, 3.9], [0.33, 4.71, 0.56], [5.6, 9.72, 2.72], [9.27, 5.12, 3.83], [1.26, 2.26, 1.91], [7.14, 4.17, 9.94], [1.11, 0.61, 4.41], [2.84, 9.13, 3.54], [8.32, 4.83, 1.1], [7.19, 5.72, 5.87], [9.47, 0.11, 9.53], [0.34, 7.35, 6.94], [1.18, 5.15, 8.56], [0.38, 7.34, 3.92], [1.71, 7.29, 1.45]], "Y": [[5.54, 6.74, 1.26], [1.55, 1.9, 6.93], [10.45, 9.9, 1.94], [4.69, 0.77, 5.83], [6.11, 8.37, 5.4], [6.04, 4.15, 3.8], [8.16, 2.65, 7.04], [1.4, 8.55, 9.52], [9.75, 10.07, 6.48], [8.62, 6.78, 8.62], [3.81, 3.95, 0.47]]}}, "density": {"method": "The volume that VASP's r²SCAN+rVV10 gave after the learned potential's quench.", "known_error": "It was 4% from the measured density (root mean square) in 45 oxide glasses and dense films.", "g_per_cm3": 3.5}, "thermal_conductivity": {"method": "Calculated by the harmonic theory of Allen and Feldman, in r²SCAN+rVV10 without spin, by our plane-wave PAW DFT code. That relaxed the cell's atoms again at its volume, to 0.003 eV/Å, and found its force constants by perturbation theory, at 500 eV and Γ. They were interpolated to 4×4×4 wavevectors, with the long-ranged forces of the Born charges. A mode's diffusivity sums its couplings to the others by the heat flux, and we gave that sum's delta function a Gaussian's standard deviation of 1.5 meV, which is four spacings of the lower half of the modes. The modes have Bose–Einstein statistics, and the structure is frozen at every temperature. Anharmonicity, the long free paths of sound waves, any electrons' heat and a film's interfaces are left out.", "known_error": "It usually reads low, and it failed its check on films. For about 55 bulk oxide glasses at room temperature, it gave a median 0.8 of the measured value, and 0.65 to 1.1 for eight in ten. About a quarter of those were measured as diffusivities, which we multiplied by our own heat capacities. For 19 oxide and nitride films the median was 0.8 too, but that range was 0.5 to 1.6, and it predicted the changes between one laboratory's films no better than assuming none. In–Zn and In–Ga–Zn oxides read 0.45 to 0.75, and no oxide of Hf or Zr could be checked. Other temperatures are nearly unchecked, and the cold values can be much lower still, as Si₃N₄'s was at 100 K.", "cautions": ["Some of these results are doubtful; see the notes after them."], "at_300_k_w_per_m_k": 0.848, "along_x_y_and_z_at_300_k_w_per_m_k": [0.849, 0.864, 0.832], "by_temperature_w_per_m_k": {"100 K": 0.407, "150 K": 0.574, "200 K": 0.695, "250 K": 0.783, "300 K": 0.848, "400 K": 0.936, "500 K": 0.989, "600 K": 1.02}, "notes_on_the_results": {"cautions": ["In this cell, some interpolated modes away from Γ are imaginary, and are left out."]}}, "dielectric_response": {"method": "Perturbation theory in r²SCAN+rVV10 by our DFT code, on a shifted 2×2×2 mesh, with the ions' part from the harmonic modes at Γ. One soft mode can dominate that part in a cell.", "known_error": "These weren't themselves checked against measurements. In 356 oxide cells both constants were a median 2% above those of a method in VASP, whose static constant erred by about 25% against measured oxides. That one was 1.6 to 1.8 times too high for five of nine films with much La or Zr, and only 0.4 to 0.6 of the four highest measured constants, those of Nb₂O₅, SrTa₂O₆, LaLuO₃ and a bismuth borate.", "electronic_dielectric_constant": 3.13, "static_dielectric_constant": 12.1, "mean_born_charges_e": {"Al": 2.75, "N": -2.28, "O": -1.93, "Si": 3.11, "Y": 3.67}}, "run_times": ["r²SCAN+rVV10 relaxation, perturbation theory with a field and Allen–Feldman sums in our DFT code (99 atoms): 450 s on 16 vCPUs (AMD EPYC)."]}